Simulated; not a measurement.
{"formula": "Bi4In2S9", "space_group": "P-3c1", "property": "point defect", "of": {"defect": "S vacancy", "site": ["S", "6f", 0.2833, 0, 0.25]}, "method": {"name": "r²SCAN+rVV10 supercell at one k-point, searched from several starting structures in PBEsol, corrected for its size, and set against HSE06's band edges", "program": "VASP 6.6.1, with our DFT code for the band edges and the permittivity, and pydefect 0.10.1 for the correction", "known_error": "Seven anion vacancies' levels were 0.6 eV from measured ones on average; formation energies were 0.5 eV off for Schottky and Frenkel pairs, nearly all in halides, and a like calculation of neutral oxygen vacancies was 0.8 eV off."}, "notes": ["The remaining notes are on the crystal's structure and ground state.", "The ground state's band edges weren't searched for again with spin–orbit coupling, so its gap with that may be too wide. The ground state's two gaps alone don't show whether spin–orbit coupling has inverted the bands.", "Without spin–orbit coupling, the gap in r²SCAN+rVV10 of a compound of Pb, Bi or Po can be far wider than the real one, as it is in PbTe and Bi₂Te₃.", "With spin–orbit coupling a gap in r²SCAN+rVV10 is usually too narrow, unless the bands are inverted, so it needn't be nearer the real one than the gap without."], "caution": "Some of these results are doubtful; see the notes after them.", "structure": {"cell": {"a": 6.896, "c": 18.559}, "sites": [["Bi", "4d", "1/3", "2/3", 0.02], ["Bi", "4d", "1/3", "2/3", 0.3137], ["In", "4c", 0, 0, 0.1509], ["S", "6f", 0.2833, 0, 0.25], ["S", "12g", 0.0316, 0.348, 0.9142]], "relaxed_in": "r²SCAN+rVV10", "starting_structure": "a calculated one from the Alexandria database"}, "values": {"host_band_gap_eV": 1.26, "stable_charges": [2, 0], "further_charges_may_be_stable": true, "transition_levels": [{"charges": "+2/0", "above_valence_band_eV": 0.96, "below_conduction_band_eV": 0.3}], "formation_energy_with_fermi_level_at_valence_band_top_eV": {"+2": -0.84, "0": 1.07}, "formation_energy_with_fermi_level_in_mid_gap_eV": 0.42, "growth_for_these_energies": {"favours_the_defect": "most", "chemical_potentials_from_elements_at_0_K_eV": {"S": -0.76}, "in_equilibrium_with": ["the phases into which the crystal would decompose, in its place", "elemental Bi", "solid Bi₂S₃ from the Materials Project"]}, "opposite_growth": {"chemical_potentials_from_elements_at_0_K_eV": {"S": 0.0}, "in_equilibrium_with": ["the phases into which the crystal would decompose, in its place", "elemental S"], "adds_to_formation_energy_eV": 0.76}}, "ground_state": {"method": "r²SCAN+rVV10", "program": "our DFT code", "energy_above_hull_meV_per_atom": 69, "magnetic_order": "none"}, "notes_on_the_results": {"notes": ["Charges from +2 to 0 were calculated, in a supercell of 90 atoms whose images lie 11.9 Å apart. There, at one mean-value k-point, away from Γ, VASP relaxed eight defect structures with PBEsol, and then, with r²SCAN+rVV10, the best at each charge that the defect held. A relaxation stops, often at its first step in the second functional, once it is predicted to gain under 4 meV more in the first or 8 meV in the second, and that gain is counted. One that runs out of steps may have up to 50 meV left. The size correction (after Kumagai and Oba) uses a static permittivity of 36 to 42 by axis. Of two sites it is on the one that is lowest at a charge of +2, by 0.54 eV in PBEsol. Its other charges were started only there, and on another site its levels may differ.", "Aligned by the mean electrostatic potential, HSE06's valence-band top lies 0.22 eV below r²SCAN+rVV10's, and its conduction-band bottom 0.08 eV above r²SCAN+rVV10's, whose gap is 0.96 eV with the supercell's settings. These values leave out spin–orbit coupling, which narrows the ground state's gap by 0.34 eV. Unless it is said below, a deep level stays put while those edges move, so its depth changes by that edge's shift.", "The level (+2/0) takes more than one electron at once (negative U), and there the charge +1 lies 0.13 eV higher with its electron self-trapped (and its self-interaction taken out).", "At a charge of +2, its 2 nearest In (at first 2.68 Å away) move about 0.25 Å outwards, and its 2 nearest Bi (at first 2.76 Å away) move by under 0.05 Å on average. At a charge of 0, its 2 nearest In (at first 2.68 Å away) move about 0.25 Å outwards, and its 2 nearest Bi (at first 2.76 Å away) move about 0.55 Å inwards.", "These energies put the crystal 69 meV per atom above its competing phases of other formulas, so it is taken as level with them, which narrows the chemical potentials' range or fixes them.", "The following capture's numbers are only for information, and aren't settled, since one of its two states is never stable. At a charge of +1 the defect can capture a hole from the valence-band top, which frees 1.09 eV. The atoms then move, by 7.5 amu^½ Å in mass-weighted distance, and give 0.49 eV to phonons, so the emission peaks at 0.60 eV. Of that relaxation, 0.08 eV is the correction for the cell's size, mostly for the ions' polarisation beyond it. The motion and its forces are only those within the cell. By the forces that set off that motion, the phonons' mean energy is 17 meV, and so the Huang–Rhys factor is 29. That makes the band 0.21 eV wide at half its height in the cold, and 0.38 eV at 300 K. The two states' parabolas cross 0.18 eV up, which is the classical barrier to capture without light. Any error in HSE06's gap passes into these energies. This capture is at the level (+2/+1), 1.09 eV above the valence-band top and 0.17 eV below the conduction-band bottom. That isn't among the levels above, since the state at a charge of +1 misses being stable by 0.13 eV where it comes nearest. In that state the electron traps itself. 36% of its orbital is on one Bi, with 11% on another Bi and 8% on one S nearby. The first Bi's 5 bonds to S, of 2.61 to 2.87 Å, change by between −0.06 and +0.42 Å. The Bi moves 0.34 Å relative to those neighbours.", "No run was made at a negative charge, since the search stops where PBEsol shows no level of the defect's own for more electrons, so such a state isn't ruled out.", "A separate search, for the crystal's doping limits, found this defect lower, with a formation energy at the valence-band top of 3.43 eV at a charge of −2, though perhaps on another site. So a stable charge or a level may be missing or wrong here.", "With the Fermi level at the valence-band top, the formation energy is 0.25 eV at a charge of +1. By these runs that charge is never stable.", "With the Fermi level less than 0.42 eV above the valence-band top its energy is below zero, so it would form until it had pushed the Fermi level back. No growth is in equilibrium with so unstable a crystal. Its own atoms' chemical potentials are on average 0.07 eV higher than those that are used, and one element's may be many times that, which would shift the formation energies, but not the levels."]}, "run_times": {"this_property": ["Our DFT code, r²SCAN single point (30 atoms, 36 k-points): 43 s on 4 vCPUs (Intel Xeon Platinum 8259CL).", "Our DFT code, r²SCAN single point (30 atoms, 72 k-points): 13 s on 16 vCPUs (AMD EPYC).", "Our DFT code, r²SCAN single point with band energies, 2 runs (30 atoms, 36 k-points): 11 s (bands at 4 k-points) and 26 s (bands at 48 k-points) on 16 vCPUs (AMD EPYC).", "Our DFT code, HSE06 single point (30 atoms, 36 k-points): 3.1 min on 32 vCPUs (AMD EPYC).", "Our DFT code, r²SCAN single point with band energies (30 atoms, 36 k-points, bands at 4 k-points): 18 s on 4 vCPUs (AMD EPYC 9R45).", "Our DFT code, r²SCAN DFPT Γ-point phonons, permittivity and Born charges with their ground state (30 atoms, 36 k-points, further k-points of its own for the field's response): 11 s on one H100 GPU.", "pydefect, finite-size charge corrections, 15 runs: 2 to 8 s each on 4 vCPUs (Intel Xeon), summing to 52 s.", "Its runs, timed or not, include those on the perfect crystal, and any on an element, but not those behind its hull of competing phases."]}}